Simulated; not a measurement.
{"what": "the Si 2p and O 1s XPS lines at a defect", "defect": "a vacancy of O", "place": "5.8 Å into the amorphous SiO₂ from interface 2, orthorhombic Hf₀.₅Zr₀.₅O₂(100) over amorphous SiO₂", "stack": "orthorhombic Hf₀.₅Zr₀.₅O₂(100) on amorphous SiO₂", "series": ["XPS lines: the O vacancy in a stack of orthorhombic Hf₀.₅Zr₀.₅O₂(100) on amorphous SiO₂, by its depth at interface 2, orthorhombic Hf₀.₅Zr₀.₅O₂(100) over amorphous SiO₂"], "model": "The clean cell has 261 atoms and is 11.3 × 11.3 Å in the plane. It repeats 13 Å of orthorhombic Hf₀.₅Zr₀.₅O₂ and 13 Å of amorphous SiO₂, with no vacuum. The periodic stack has 13 Å of orthorhombic Hf₀.₅Zr₀.₅O₂(100), at its own lattice, and 13 Å of amorphous SiO₂, with two abrupt interfaces and no hydrogen. The crystal's longest axis is normal to the interfaces, so it is polarised along them, and not across them. The glass was melted and quenched between the crystal's faces, with springs to keep the crystal whole, on the learned potential NEP89, and then annealed on the learned potential PET-MAD, while a restraint kept the layers from polarising along the normal. This one was chosen from 8 that r²SCAN relaxed, by their energies, gaps, built-in fields and odd coordinations. It was made with Hf, of which Zr then replaced half, in an ordered pattern. r²SCAN aged it by keeping whichever of 252 local disturbances lowered it, and relaxed its atoms and its period. It is one model of many possible local structures.", "method": "XPS binding energies by ΔSCF in VASP 6.6.1, with plane waves to 420 eV and PAW potentials, in the screened hybrid HSE06, the meta-GGA r²SCAN and the GGA PBEsol, each self-consistent. A binding energy is the total energy with one core electron taken from one atom, less the ground state's, with the atoms held. The valence electrons relax about the hole. The hole is spherical and has no spin, and the other core electrons are frozen, so there are no multiplets, spin–orbit splittings, satellites or widths. The structures were relaxed beforehand in our DFT code's HSE06. The runs have the one k-point (¼, ¼, ¼). The electron leaves the cell, and the hole's periodic images are removed by this study's own solution of Komsa and Pasquarello's model, with the layers' calculated optical permittivities. That leaves a lone hole at its nearest interface, with the thick layer on each side going on for ever, and with any layer of under 8.5 Å between them as it is. No layer has free carriers. The defect has the lowest form that a search found near its site, from starts that were built by rule or proposed by learned potentials. It's named as it was built, and its bonds show what it became. Only a few of the added and near atoms have a hole. Most near ones were picked for a bond to an added atom or for the largest change of their potential in our DFT code, so they aren't typical. Each charge has the spin that a search for lower electronic states found in our DFT code, and keeps it with the hole. Of the charges that stayed at the defect, those given are up to three that HSE06 has lowest as the Fermi level crosses the gap of orthorhombic Hf₀.₅Zr₀.₅O₂, with the one at its top, and the neutral one of a bare O vacancy. None under −4 was tried, and those over +4 only for some impurities and added protons. The defect's own images are removed by that model too, with static permittivities, and its cell is lined up with the clean stack at the far atoms. The PAW files are Hf_sv_GW, O, Si_GW and Zr_sv. VASP's warning from BRMIX comes once, as a charged cell's run starts from neutral atoms' densities, and is harmless there. Where mixing didn't settle, a run went on by direct minimisation, and any error from FEXCP is that first try's.", "known_errors": "Against measurements, this study's HSE06 values (r²SCAN's at metals) were off on average by 0.32 eV (28.4%) in 55 shifts of atoms at interfaces or defects (with the right sign in 50 of the 51 of 0.3 eV or more), 0.33 eV (12.1%) in 16 shifts between layers (with the right sign in 16 of the 16 of 0.3 eV or more) and 0.42 eV (42% of a typical shift of 1 eV) in 38 lines counted from another element's or from a metal's Fermi level. Our marks are 25% with nine right signs in ten for each of the first two groups, and 0.5 eV for the third. By those, the first misses. Without GeO₂'s values, whose miss led us to change Ge's PAW file, the first group was 0.29 eV (26.6%) off, and the first misses. 49 more measured values have no calculated one. A measured peak's assignment to a bonding is itself often inferred, and some were measured on another shell, as Ga's and Ge's 3d. Of the shifts in the first two groups, Si's 36 were 0.20 eV (10.8%) off; O's 12 were 0.50 eV (32.1%) off. As a test of the frozen core, HSE06's shifts between gas molecules were set against all-electron ΔSCF in PySCF: Si 2p was, on average over 5 shifts, 0.26 eV (12%) too large; O 1s was, on average over 15 shifts, 0.02 eV (1%) off. In r²SCAN, a cell of twice the area moved six shifts in three clean stacks by up to 0.04 eV (4% of a shift of 1 eV), and a 4 × 4 mesh of k-points by up to 0.01. A shift between two layers includes this model's interface dipole. Its error can only be judged from the band offsets, which have the functional's own error too. Over this study's defects the size checks average 0.02, 0.03 and 0.07 eV at charges 0, ±1 and ±2 (about 9, 3 and 6% of the initial-state changes), though far-reaching forms have none. At ±3 and ±4, where few have one, the correction for the defect's images averages 0.4 eV (25%). No higher charge has one, so those are the least sure. ", "notes": ["No value is given where a run didn't converge or gave no result. That is so in HSE06 for Si183 in charge +2.", "No value is given where the hole pulls an empty level under the filled ones, and draws electrons into it, which sudden photoemission need not do. That is so in r²SCAN and PBEsol for Si183 in charge +2 and Si167 in charge +2.", "A hole and its periodic images can pull an empty level under the filled ones, and the lowest state then has electrons in that level, which sudden photoemission need not put there. Where that happened or was likely, or the run didn't settle, the value is instead that of the state which direct minimisation reaches from the ground state's orbitals, with no empty bands, of which VASP warns. That is so in PBEsol for O202 in charge +2."], "conventions": "A shift is positive where the binding energy is higher, and counts from a layer's mean line in the clean stack: Si 2p from that of the amorphous SiO₂ and O 1s from that of the orthorhombic Hf₀.₅Zr₀.₅O₂. A mean line is that of the layer's regular inner atoms, with their mean initial state and the mean screening of up to three of them. A shift's initial-state part is that of the core's Kohn–Sham level in the ground state, and its final-state part is the rest, which comes from how the hole is screened. Each binding energy is calculated as a difference from the same line in a gas, and put on an absolute scale by the measured Si 2p at 107.3 eV in SiH₄ (as given in Ozaki, arXiv:1607.05544, 2016) and O 1s at 539.9 eV in H₂O (as given in Huang, J. Chem. Theory Comput., 20, 7990, 2024). A shift uses no measured value. The valence edge of orthorhombic Hf₀.₅Zr₀.₅O₂ is its bulk's, at the layer's middle in the clean stack, in each functional's own bands, and a crystal's includes spin–orbit coupling. Its distance from this cell's last filled level is our DFT code's, with r²SCAN's for PBEsol. A measurement from the Fermi level is higher by that level's height over the edge. An IAO charge is an atom's charge in our DFT code's intrinsic atomic orbitals, in HSE06, without the hole. Atoms keep their numbers in the clean stack. A depth counts from the plane that divides two layers, which an interface's own atoms can lie on either side of. Interface 1 is orthorhombic Hf₀.₅Zr₀.₅O₂(100) under amorphous SiO₂. Interface 2 is orthorhombic Hf₀.₅Zr₀.₅O₂(100) over amorphous SiO₂. Added atoms follow the last. A change is an atom's binding energy with the defect, less its own in the clean stack. Places in Å count from the defect's centre, with z across the layers. A size check is what a cell of twice the area, relaxed again, would add to a line's initial-state part, going by the potential at that atom in our DFT code's HSE06. The values don't include it.", "mean_lines_of_the_clean_stack": [{"line": "O 1s", "layer": "orthorhombic Hf₀.₅Zr₀.₅O₂", "inner_atoms": 46, "of_which_a_hole_counts_in_the_mean": 3, "shift_eV": "the zero", "O 1s binding energy from the valence edge of orthorhombic Hf₀.₅Zr₀.₅O₂, eV": {"HSE06": 527.29, "r²SCAN": 527.99, "PBEsol": 528.4}, "standard_deviation_of_their_initial_state_shifts_in_PBEsol_eV": 0.2, "slope_of_the_layer's_initial_state_shifts_along_z_in_PBEsol_eV_per_nm": 0.14, "part of the line that is screening by the other layers, in the continuum model, eV": 0.05}, {"line": "Si 2p", "layer": "amorphous SiO₂", "inner_atoms": 22, "of_which_a_hole_counts_in_the_mean": 3, "shift_eV": "the zero", "Si 2p binding energy from the valence edge of orthorhombic Hf₀.₅Zr₀.₅O₂, eV": {"HSE06": 100.08, "r²SCAN": 100.8, "PBEsol": 100.9}, "standard_deviation_of_their_initial_state_shifts_in_PBEsol_eV": 0.19, "slope_of_the_layer's_initial_state_shifts_along_z_in_PBEsol_eV_per_nm": -0.28, "part of the line that is screening by the other layers, in the continuum model, eV": -0.11}, {"line": "O 1s", "layer": "amorphous SiO₂", "inner_atoms": 40, "of_which_a_hole_counts_in_the_mean": 3, "shift_eV": {"HSE06": 1.84, "r²SCAN": 1.93, "PBEsol": 1.84}, "O 1s binding energy from the valence edge of orthorhombic Hf₀.₅Zr₀.₅O₂, eV": {"HSE06": 529.13, "r²SCAN": 529.92, "PBEsol": 530.24}, "standard_deviation_of_their_initial_state_shifts_in_PBEsol_eV": 0.16, "slope_of_the_layer's_initial_state_shifts_along_z_in_PBEsol_eV_per_nm": -0.28, "part of the line that is screening by the other layers, in the continuum model, eV": -0.11}], "the_same_atoms_in_the_clean_stack": [{"atom": "Si183", "place": "5.3 Å into the amorphous SiO₂ from interface 2", "bonds_angstrom": {"O204": 1.589, "O189": 1.618, "O215": 1.62, "O131": 1.623}, "iao_charge": 1.84, "Si 2p shift, eV": {"HSE06": -0.13, "r²SCAN": -0.14, "PBEsol": -0.13}, "parts_of_PBEsol's_shift_eV": {"initial_state": -0.13, "final_state": 0.0}}, {"atom": "Si167", "place": "5.9 Å into the amorphous SiO₂ from interface 2", "bonds_angstrom": {"O228": 1.585, "O204": 1.595, "O234": 1.601, "O202": 1.616}, "iao_charge": 1.86, "Si 2p shift, eV": {"HSE06": -0.17, "r²SCAN": -0.17, "PBEsol": -0.15}, "parts_of_PBEsol's_shift_eV": {"initial_state": -0.17, "final_state": 0.02}}, {"atom": "O202", "place": "5.5 Å into the amorphous SiO₂ from interface 1", "bonds_angstrom": {"Si167": 1.616, "Si186": 1.621}, "bond_angles_degrees": [125], "iao_charge": -0.92, "O 1s shift, eV": {"HSE06": 1.71, "r²SCAN": 1.78, "PBEsol": 1.71}, "parts_of_PBEsol's_shift_eV": {"initial_state": 0.0, "final_state": 1.71}}], "with_the_defect": [{"charge": "+2", "net_spin_moment_mu_B": 0, "Fermi levels at which our DFT code's HSE06 has it lowest of the charges that stayed at the defect, in eV over the valence edge of orthorhombic Hf₀.₅Zr₀.₅O₂ where that layer comes nearest, in a gap of 5.57 eV": [0.0, 1.05], "place": "5.8 Å into the amorphous SiO₂ from interface 2", "atoms_with_a_hole": [{"atom": "Si183", "which": "1.9 Å from the defect's centre", "place": "5.2 Å into the amorphous SiO₂ from interface 2", "bonds_angstrom": {"O189": 1.554, "O215": 1.574, "O131": 1.58}, "bond_angles_degrees": [114, 121, 125], "iao_charge": 1.87, "size_check_eV": 0.0}, {"atom": "Si167", "which": "2.0 Å from the defect's centre", "place": "5.8 Å into the amorphous SiO₂ from interface 2", "bonds_angstrom": {"O228": 1.53, "O234": 1.53, "O202": 1.561}, "bond_angles_degrees": [119, 119, 122], "iao_charge": 1.91, "Si 2p shift, eV": {"HSE06": 2.89}, "change_eV": {"HSE06": 3.06}, "size_check_eV": 0.03}, {"atom": "O202", "which": "1.8 Å from the defect's centre", "place": "5.9 Å into the amorphous SiO₂ from interface 1", "bonds_angstrom": {"Si167": 1.561, "Si186": 1.705}, "bond_angles_degrees": [134], "iao_charge": -0.87, "O 1s shift, eV": {"HSE06": 4.62, "r²SCAN": 4.61, "PBEsol": 4.33}, "parts_of_PBEsol's_shift_eV": {"initial_state": 3.01, "final_state": 1.32}, "change_eV": {"HSE06": 2.91, "r²SCAN": 2.83, "PBEsol": 2.62}, "parts_of_PBEsol's_change_eV": {"initial_state": 3.01, "final_state": -0.39}, "size_check_eV": -0.01}], "near_atoms_angstrom": {"O202": [0.45, 1.28, -1.22], "Si183": [1.29, -1.32, 0.57], "Si167": [-0.33, 1.93, -0.03], "O131": [0.27, -1.1, 1.75], "O215": [0.87, -2.45, -0.44], "O189": [2.59, -0.5, 0.35], "O228": [-1.85, 1.98, -0.08], "O234": [0.4, 2.39, 1.24], "O253": [-1.4, 0.12, -2.58], "Si186": [0.03, 0.84, -2.81], "O256": [1.29, 0.01, -3.31], "Si163": [-0.22, -2.49, 2.71], "O146": [-0.46, -3.58, 1.52], "Si160": [1.21, 2.66, 2.66], "Si156": [0.54, -3.92, 0.31], "O142": [0.71, 1.54, 3.69], "O231": [-4.02, 0.58, -0.17]}, "PBEsol's initial-state changes of the near atoms' lines, with no hole, eV": {"O202 1s": 3.01, "Si183 2p": 3.03, "Si167 2p": 3.03, "O131 1s": 2.76, "O215 1s": 2.61, "O189 1s": 2.61, "O228 1s": 2.72, "O234 1s": 2.49, "O253 1s": 1.32, "Si186 2p": 1.62, "O256 1s": 1.08, "Si163 2p": 1.62, "O146 1s": 1.42, "Si160 2p": 1.22, "Si156 2p": 1.63, "O142 1s": 0.87, "O231 1s": 1.2}}, {"charge": "0", "net_spin_moment_mu_B": 0, "Fermi levels at which our DFT code's HSE06 has it lowest of the charges that stayed at the defect, in eV over the valence edge of orthorhombic Hf₀.₅Zr₀.₅O₂ where that layer comes nearest, in a gap of 5.57 eV": [1.06, 5.57], "place": "5.8 Å into the amorphous SiO₂ from interface 2", "new_bonds_angstrom": {"Si167–Si183": 2.33}, "atoms_with_a_hole": [{"atom": "Si183", "which": "1.3 Å from the defect's centre", "place": "5.2 Å into the amorphous SiO₂ from interface 2", "bonds_angstrom": {"O189": 1.633, "O131": 1.639, "O215": 1.641, "Si167": 2.332}, "iao_charge": 1.37, "Si 2p shift, eV": {"HSE06": -0.79, "r²SCAN": -0.85, "PBEsol": -0.74}, "parts_of_PBEsol's_shift_eV": {"initial_state": -0.33, "final_state": -0.41}, "change_eV": {"HSE06": -0.66, "r²SCAN": -0.71, "PBEsol": -0.61}, "parts_of_PBEsol's_change_eV": {"initial_state": -0.21, "final_state": -0.4}, "size_check_eV": 0.06}, {"atom": "Si167", "which": "1.2 Å from the defect's centre", "place": "5.7 Å into the amorphous SiO₂ from interface 2", "bonds_angstrom": {"O228": 1.614, "O234": 1.62, "O202": 1.625, "Si183": 2.332}, "iao_charge": 1.43, "Si 2p shift, eV": {"HSE06": -0.83, "r²SCAN": -0.89, "PBEsol": -0.76}, "parts_of_PBEsol's_shift_eV": {"initial_state": -0.39, "final_state": -0.37}, "change_eV": {"HSE06": -0.66, "r²SCAN": -0.72, "PBEsol": -0.62}, "parts_of_PBEsol's_change_eV": {"initial_state": -0.22, "final_state": -0.4}, "size_check_eV": 0.03}, {"atom": "O202", "which": "2.2 Å from the defect's centre", "place": "5.7 Å into the amorphous SiO₂ from interface 1", "bonds_angstrom": {"Si186": 1.613, "Si167": 1.625}, "bond_angles_degrees": [132], "iao_charge": -0.92, "O 1s shift, eV": {"HSE06": 1.59, "r²SCAN": 1.66, "PBEsol": 1.6}, "parts_of_PBEsol's_shift_eV": {"initial_state": 0.07, "final_state": 1.53}, "change_eV": {"HSE06": -0.12, "r²SCAN": -0.12, "PBEsol": -0.11}, "parts_of_PBEsol's_change_eV": {"initial_state": 0.07, "final_state": -0.18}, "size_check_eV": 0.0}], "near_atoms_angstrom": {"Si167": [-0.11, 1.22, 0.11], "Si183": [0.9, -0.84, 0.55], "O228": [-1.71, 1.26, 0.31], "O202": [0.28, 1.69, -1.4], "O215": [0.65, -2.19, -0.36], "O131": [0.27, -1.19, 2.02], "O189": [2.51, -0.55, 0.47], "O234": [0.5, 2.3, 1.14], "Si186": [-0.03, 1.05, -2.85], "O253": [-1.44, 0.25, -2.67], "O256": [1.2, 0.13, -3.35], "Si173": [-3.18, 1.84, 0.07], "Si156": [0.63, -3.7, 0.26], "Si163": [-0.17, -2.59, 2.74], "Si160": [1.19, 2.6, 2.56], "O146": [-0.35, -3.68, 1.56], "O142": [0.71, 1.52, 3.67]}, "PBEsol's initial-state changes of the near atoms' lines, with no hole, eV": {"Si167 2p": -0.22, "Si183 2p": -0.21, "O228 1s": 0.12, "O202 1s": 0.07, "O215 1s": 0.06, "O131 1s": 0.03, "O189 1s": -0.09, "O234 1s": -0.08, "Si186 2p": 0.0, "O253 1s": 0.03, "O256 1s": -0.04, "Si173 2p": 0.11, "Si156 2p": 0.06, "Si163 2p": -0.02, "Si160 2p": -0.1, "O146 1s": -0.05, "O142 1s": -0.08}}], "agreement_of_the_functionals_on_the_changes": {"margin": 0.1, "all methods": {"on_each_atom's_sign": {"agree": 4, "disagree": 0}, "on_each_pair's_order": {"agree": 5, "disagree": 0, "too_close_to_tell": 1}}, "r²SCAN against HSE06": {"on_each_atom's_sign": {"agree": 4, "disagree": 0}, "on_each_pair's_order": {"agree": 5, "disagree": 0, "too_close_to_tell": 1}, "mean_difference": -0.0475, "mean_absolute_difference_as_percent_of_the_mean_size": 4.4, "mean_absolute_difference_in_changes_between_atoms_as_percent_of_their_mean_size": 2.2}, "PBEsol against HSE06": {"on_each_atom's_sign": {"agree": 4, "disagree": 0}, "on_each_pair's_order": {"agree": 5, "disagree": 0, "too_close_to_tell": 1}, "mean_difference": -0.0475, "mean_absolute_difference_as_percent_of_the_mean_size": 9.0, "mean_absolute_difference_in_changes_between_atoms_as_percent_of_their_mean_size": 9.3}}, "median minutes for one hole on 32 CPUs, with each functional starting from the last one's orbitals": {"PBEsol": 7.1, "r²SCAN": 7.0, "HSE06": 40.9}, "run_times": ["single points of the ground state in VASP, in PBEsol, then r²SCAN, then HSE06, 3 runs (260 to 261 atoms): 3,637 to 6,824 s each on 32 vCPUs (AMD EPYC).", "single points with a core hole in VASP, in PBEsol, then r²SCAN, then HSE06, 17 runs (260 to 261 atoms): 2,404 to 13,762 s each on 32 vCPUs (AMD EPYC, Intel Xeon).", "single points with a core hole in VASP, in PBEsol, then r²SCAN, 2 runs (260 atoms): 3,301 to 4,112 s each on 32 vCPUs (AMD EPYC).", "single points with a core hole and no empty bands in VASP, from PBEsol's ground state, in PBEsol (260 atoms): 844 s on 32 vCPUs (AMD EPYC)."]}